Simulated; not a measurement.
{"formula": "Ba2Zn4AlGe3", "space_group": "P-4m2", "property": "relaxed structure and formation energy", "method": {"name": "r²SCAN", "program": "dft", "known_error": "On alloys and other crystals with few anions or none in our tests, it missed measured formation enthalpies by 0.05 eV per atom and volumes by 1.5% on average. Its competing phases and elements may have used any of our builds. Put on one zero, their energies agreed within 0.13 meV per atom in nine of ten, but about one magnetic run in fifty ended in another state."}, "notes": ["A learned potential took the relaxation's first steps, and DFT finished it. No distortion of lower symmetry was looked for, except any that an order of spins or orbitals brings, so the crystal may be unstable against one.", "The hull is built from a list of measured and predicted phases of these elements, in the same method. Most of those were relaxed by a learned potential and then loosely by DFT, which in a few left the potential's cell as it was.", "The states at the Fermi level are averaged over about 0.1 eV.", "A label such as Zn1 counts that element's sites, in the structure's order.", "The formation energy is relative to bcc Ba, hcp Zn, fcc Al and diamond Ge.", "Our list of phases has no other structure of this formula, so none was compared."], "structure": {"cell": {"a": 4.447, "c": 10.932}, "sites": [["Ba", "2g", 0, 0.5, 0.242], ["Zn", "1a", 0, 0, 0], ["Zn", "1b", 0.5, 0.5, 0], ["Zn", "2g", 0, 0.5, 0.6338], ["Al", "1c", 0.5, 0.5, 0.5], ["Ge", "1d", 0, 0, 0.5], ["Ge", "2g", 0, 0.5, 0.8715]], "relaxed_in": "r²SCAN", "before_relaxation": {"source": "a calculated one from the Alexandria database", "space_group": "P-4m2", "cell": {"a": 4.487, "c": 11.038}, "sites": [["Ba", "2g", 0, 0.5, 0.2433], ["Zn", "1a", 0, 0, 0], ["Zn", "1b", 0.5, 0.5, 0], ["Zn", "2g", 0, 0.5, 0.6322], ["Al", "1c", 0.5, 0.5, 0.5], ["Ge", "1d", 0, 0, 0.5], ["Ge", "2g", 0, 0.5, 0.8708]]}}, "values": {"formation_energy_eV_per_atom": -0.409, "energy_above_hull_meV_per_atom": 31, "cohesive_energy_eV_per_atom": 2.93, "band_gap_eV": 0.0, "states_at_fermi_level_per_eV_per_atom": 0.24, "unenhanced_sommerfeld_coefficient_mJ_per_K2_per_mol_of_atoms": 0.56, "density_g_per_cm3": 6.0, "volume_Å3_per_atom": 21.62, "magnetic_order": "none", "dimensions_of_bonding": 3, "is_polar": false, "nearest_neighbours_Å": {"Zn–Ge": 2.6, "Zn–Al": 2.66, "Ba–Ge": 3.38}, "neighbours": {"Ba": "6 Ge (4 at 3.38 and 2 at 3.59 Å), 8 Zn (4 at 3.42 and 4 at 3.46 Å) and 2 Al at 3.59 Å [1 more Ge at 4.05 Å]", "Zn1 and Zn2": "4 Ge at 2.63 Å, 4 Zn at 3.14 Å and 4 Ba at 3.46 Å", "Zn3": "3 Ge (1 at 2.60 and 2 at 2.66 Å), 2 Al at 2.66 Å and 4 Ba at 3.42 Å", "Al": "4 Zn at 2.66 Å, 4 Ge at 3.14 Å and 4 Ba at 3.59 Å [distorted cuboctahedron]", "Ge1": "4 Zn at 2.66 Å, 4 Al at 3.14 Å and 4 Ba at 3.59 Å [distorted cuboctahedron]", "Ge2": "5 Zn (1 at 2.60 and 4 at 2.63 Å) and 4 Ba at 3.38 Å [1 more Ba at 4.05 Å]"}, "lowest_mixture_of_other_formulas": [{"formula": "BaZn13", "space_group": "Fm-3c", "share_of_atoms": 0.28, "formation_energy_eV_per_atom": -0.216, "structure_is_from": "the Materials Project"}, {"formula": "Ba3Zn2Ge4", "space_group": "C2/m", "share_of_atoms": 0.27, "formation_energy_eV_per_atom": -0.62, "structure_is_from": "Alexandria"}, {"formula": "BaAl2Ge2", "space_group": "Pnma", "share_of_atoms": 0.25, "formation_energy_eV_per_atom": -0.495, "structure_is_from": "the Materials Project"}, {"formula": "BaZn2Ge2", "space_group": "I4/mmm", "share_of_atoms": 0.2, "formation_energy_eV_per_atom": -0.446, "structure_is_from": "the Materials Project"}], "energy_above_that_mixture_meV_per_atom": 31}, "notes_on_the_results": {"notes": ["No lower state came from starting with parallel spins."]}, "run_times": {"relaxation_and_ground_state": ["The learned potential PET-MAD, first guess at the structure, which DFT may not use (10 atoms): 17 s on 4 vCPUs (AMD EPYC).", "r²SCAN single point, 5 runs (10 atoms): from 12 s (144 k-points, light settings) to 24 s (384 k-points) on 4 vCPUs (AMD EPYC), summing to 84 s.", "r²SCAN relaxation, 2 runs (10 atoms, 4 steps): 13 s (196 k-points) and 13 s (384 k-points) on 16 vCPUs (AMD EPYC).", "r²SCAN single point with band energies (10 atoms, 196 k-points, bands at 121 k-points): 19 s on 16 vCPUs (AMD EPYC).", "Together these used 19 vCPU-minutes."]}}